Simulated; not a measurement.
{"formula": "ScVO4", "space_group": "I4_1/a", "property": "vacancy", "of": {"defect": "O vacancy", "charge": 0}, "method": {"name": "r²SCAN supercell, relaxed in a fixed cell", "program": "dft", "known_error": "In 25 pure metals the vacancy's energy was 0.3 eV from the measured one on average and up to 1.1 eV off, and O's in twelve oxides 0.8 eV and up to 1.9; no alloy or metallic compound was checked, and of magnetic compounds only two oxides, whose O vacancies were 0.3 and 0.9 eV too high."}, "notes": ["It is in a supercell of 108 atoms that repeats every 10.6 Å.", "In the compound the chemical potential of O is at most its element's, and wherever it is lower, the vacancy costs less by as much.", "Only the neutral defect was calculated, though in a crystal with a gap a charged one may cost less.", "The remaining notes are on the crystal's structure and ground state.", "In our tests on thirteen oxides of pentavalent V, the gap in r²SCAN was from 13% narrower than the measured one to 30% wider, and more often wider."], "structure": {"origin_choice": 2, "cell": {"a": 4.851, "c": 10.621}, "sites": [["Sc", "4a", 0, 0.25, 0.125], ["V", "4b", 0, 0.25, 0.625], ["O", "16f", 0.1617, 0.0111, 0.2928]], "relaxed_in": "r²SCAN", "starting_structure": "a calculated one from the Open Quantum Materials Database"}, "values": {"formation_energy_with_its_atom_put_in_its_element_eV": 4.28, "the_same_with_no_atom_moved_eV": 5.38, "element_as": "O₂ molecules", "change_of_net_moment_muB": 2.0}, "ground_state": {"method": "r²SCAN", "program": "dft", "energy_above_hull_meV_per_atom": 24, "magnetic_order": "none"}, "notes_on_the_results": {"notes": ["Relaxing moves the nearest atom, V, by 0.08 Å outwards. The distances that shorten by 0.4 Å or more, to under 3.6 Å, are 1 O–V from 2.73 to 2.09 Å and 1 O–O from 4.15 to 3.41 Å. One further O atom moves by 0.6 Å.", "The crystal's gap in r²SCAN is 2.77 eV, and the vacancy leaves 1.0 electrons in it, about 1.7 eV above the valence band, and 1.0 electrons in it, about 2.2 eV above the valence band.", "A learned potential (PET-OMat) gave DFT its first guess. It also pushed the atoms around this vacancy to look for other minima, and the lowest that it reached in that way led DFT to the same energy as another starting structure. From the undistorted crystal, DFT reached the same energy.", "The remaining notes are on the crystal's structure and ground state.", "The crystal lies 24 meV per atom above another structure of this formula, a measured one (COD 4501809) in space group I4_1/amd."]}, "run_times": {"this_property": ["The learned potential PET-OMat, relaxations of a supercell with a vacancy (107 atoms, 1 defect position): 2.1 min on 16 vCPUs (Intel Xeon).", "r²SCAN relaxation in a fixed cell, 7 runs (4 k-points): from 35 s (108 atoms, 5 steps) to 3.2 min (107 atoms, spin-polarised, 9 steps) on 16 vCPUs (AMD EPYC), summing to 12 min.", "r²SCAN single point, 12 runs (107 atoms, spin-polarised): from 46 s (4 k-points) to 3.9 min (3×3×3 k-mesh) on 16 vCPUs, summing to 17 min.", "r²SCAN single point, 2 runs (12 atoms): 6 s (36 k-points) and 10 s (243 k-points) on 4 vCPUs (AMD EPYC).", "Together these used 8.1 vCPU-hours.", "Its runs, timed or not, include those on the perfect crystal, but not any shared ones behind its element's energy."]}}